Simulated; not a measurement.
{"formula": "CoNi12Al3", "space_group": "P4/mmm", "property": "magnetic ground state among collinear orders", "method": {"name": "r²SCAN", "program": "dft", "known_error": "On metals of V to Ni other than oxides and halides in our tests, it told rightly whether a magnet has a net moment or is an antiferromagnet in 82 of 96, made strong magnets' net moments 14% too large on average, and gave moments to 13 of 22 that have no magnetic order. Its competing phases and elements may have used any of our builds. Put on one zero, their energies agreed within 0.13 meV per atom in nine of ten, but about one magnetic run in fifty ended in another state."}, "notes": ["The moments are spins alone, and a site's is that within a sphere whose radius is about 0.4 of its atom's shortest bond.", "A label such as Ni1 counts that element's sites, in the structure's order.", "Moments that are too large can reverse the polarisation's sign, as they do in iron.", "r²SCAN puts the magnetic metals Cr, Fe and Co too low in energy beside many of their compounds, so one that has been made can seem unstable, most of all where that element is among its competing phases.", "In our tests r²SCAN made most magnetic metals' net moments too large, a few by over half. A weak moment can be several times too large, and even a large one may not be real."], "caution": "Some of these results are doubtful; see the notes after them.", "values": {"magnetic_order": "ferromagnetic", "kind_of_order_is_decided_in_this_method": true, "net_moment_μB_per_formula_unit": 7.07, "magnetisation_T": 0.47, "site_moments_μB": {"Co": 2.1, "Ni1": 0.79, "Ni2": 0.36, "Ni3": 0.4, "Ni4": 0.64, "Ni5": 0.35, "Al1": -0.04, "Al2": -0.04}, "spin_polarisation_at_fermi_level_percent": -62, "list_of_orders": [{"order": "parallel spins", "energy_meV_per_magnetic_atom": 0}, {"order": "spins opposed in none of the Co–Ni1 pairs at 2.48 Å, none of the Co–Co pairs at 3.51 Å and all at 14.12 Å", "energy_meV_per_magnetic_atom": 11.0}, {"order": "spins opposed in half of the Co–Ni1 pairs at 2.48 Å, all of the Co–Co pairs at 3.51 Å and none at 14.12 Å (0.6 μB on Ni)", "energy_meV_per_magnetic_atom": 47}]}, "structure": {"cell": {"a": 3.51, "c": 14.123}, "sites": [["Co", "1a", 0, 0, 0], ["Ni", "1c", 0.5, 0.5, 0], ["Ni", "1d", 0.5, 0.5, 0.5], ["Ni", "2h", 0.5, 0.5, 0.2486], ["Ni", "4i", 0, 0.5, 0.1223], ["Ni", "4i", 0, 0.5, 0.3744], ["Al", "1b", 0, 0, 0.5], ["Al", "2g", 0, 0, 0.25]], "relaxed_in": "r²SCAN", "starting_structure": "a calculated one from the Alexandria database"}, "ground_state": {"method": "r²SCAN", "program": "dft", "energy_above_hull_meV_per_atom": 6}, "notes_on_the_results": {"notes": ["By their coarse meshes of k-points, the list's energies can be several meV off.", "The polarisation is averaged over about 0.1 eV, and is negative since it favours the minority spin.", "This is the lowest state found from 14 collinear starts. The list's distances and energies, per magnetic atom, are from rougher runs with fewer k-points, on the structure relaxed from parallel spins. With the two compared states relaxed and with the full k-points, the best other state lies 11.5 meV per magnetic atom higher. The list leaves out further states, from +48 up. The atoms that count as magnetic here are all of the Co and 5/12 of the Ni."]}}